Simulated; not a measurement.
{"formula": "CuZnV2O7", "space_group": "C2", "property": "phonon spectrum", "method": {"name": "harmonic phonons by finite displacements in r²SCAN", "program": "The DFT code for the forces and phonopy 4.13 for the interpolation, with our own scripts for the force constants and sums", "known_error": "In our tests of r²SCAN on magnetic insulators, mostly with a U, the highest optical frequency at Γ, without any longitudinal shift, was typically 1% from the measured one and at worst 35% (17 crystals), and the entropy, which lacks the spins' part, up to 22% too low (4)."}, "notes": ["The force constants are from frozen waves at 6 distinct wavevectors, on a superlattice that is at least 11 Å across.", "The LO–TO splitting is from Born charges and ε∞ found by perturbation theory with PBEsol+U, on the crystal as relaxed in PBEsol+U, with a U of 7 eV on Cu and 2.4 eV on V, so the longitudinal modes and the highest frequency are less sure than the rest.", "The optical frequencies at Γ are without the shift of the longitudinal modes.", "The sums over the modes are given whether or not the crystal survives to each temperature, and leave out anharmonicity, thermal expansion and the spins' part.", "An instability between the calculated wavevectors could be missed, as could a weak one to a uniform strain.", "The Debye temperature is that of a Debye spectrum with the same mean frequency, and can lie far from the usual one, which rests on the sound waves.", "Wavevectors q are in the reciprocal axes of the conventional cell.", "The remaining notes are on the crystal's structure and ground state.", "r²SCAN can choose the wrong magnetic order, or give one to a crystal that really has none."], "caution": "Some of these results are doubtful; see the notes after them.", "structure": {"cell": {"a": 7.597, "b": 8.092, "c": 10.089, "beta": 110.5}, "sites": [["Cu", "4c", 0.197, 0, 0.2369], ["Zn", "4c", 0.1636, 0.8539, 0.7289], ["V", "4c", 0.2254, 0.6544, 0.036], ["V", "4c", 0.2387, 0.1866, 0.5435], ["O", "2a", 0, 0.564, 0], ["O", "2b", 0, 0.2428, 0.5], ["O", "4c", 0.1209, 0.8399, 0.3532], ["O", "4c", 0.1133, 0.0309, 0.8508], ["O", "4c", 0.2376, 0.1809, 0.1246], ["O", "4c", 0.2146, 0.6602, 0.6097], ["O", "4c", 0.2239, 0.511, 0.367], ["O", "4c", 0.2717, 0.3368, 0.8885]], "relaxed_in": "r²SCAN", "starting_structure": "a calculated one from the Materials Project"}, "values": {"has_imaginary_modes": false, "highest_frequency_cm-1": 999, "optical_frequencies_at_gamma_cm-1": [68, 79, 81, 91, 96, 97, 98, 110, 127, 131, 142, 145, 158, 164, 167, 180, 204, 208, 208, 221, 230, 246, 249, 258, 262, 273, 274, 284, 305, 309, 320, 322, 338, 352, 356, 357, 364, 370, 377, 381, 385, 397, 414, 437, 461, 482, 496, 527, 577, 676, 719, 731, 764, 788, 837, 839, 857, 869, 907, 924, 938, 947, 974], "highest_longitudinal_frequency_at_gamma_cm-1": 999, "frequencies_at_zone_boundary_cm-1": {"q = (0, 0, 1/2)": [45, 47, 59, 60, 75, 78, 91, 96, 102, 113, 116, 126, 128, 131, 147, 153, 157, 162, 181, 188, 213, 215, 233, 237, 243, 249, 254, 263, 282, 283, 301, 302, 311, 312, 320, 335, 350, 354, 361, 363, 369, 373, 381, 393, 394, 422, 434, 463, 480, 496, 527, 577, 684, 698, 768, 777, 830, 835, 856, 860, 892, 911, 926, 938, 968, 976], "q = (1, 0, 0)": [52, 67, 76, 83, 91, 97, 105, 107, 113, 114, 119, 127, 128, 139, 150, 160, 163, 163, 189, 193, 206, 211, 216, 235, 235, 237, 246, 260, 273, 288, 303, 309, 314, 316, 320, 325, 343, 343, 360, 366, 366, 376, 383, 397, 398, 419, 424, 447, 483, 490, 536, 591, 692, 733, 751, 775, 801, 823, 858, 866, 894, 903, 923, 944, 960, 981], "q = (1/2, 1/2, 0)": [58, 69, 75, 80, 89, 91, 97, 105, 106, 118, 126, 132, 135, 138, 148, 152, 158, 165, 166, 182, 211, 221, 230, 230, 240, 247, 253, 260, 274, 284, 294, 306, 312, 314, 320, 325, 337, 346, 350, 362, 370, 378, 382, 398, 403, 415, 438, 455, 491, 494, 522, 580, 704, 730, 746, 784, 796, 842, 858, 866, 871, 900, 938, 941, 962, 988], "q = (1/2, 1/2, 1/2)": [63, 65, 76, 82, 89, 92, 98, 105, 110, 110, 116, 119, 134, 140, 152, 159, 164, 167, 182, 194, 214, 215, 222, 233, 242, 246, 255, 256, 262, 268, 301, 306, 316, 319, 321, 332, 341, 348, 351, 362, 366, 373, 376, 387, 400, 418, 444, 459, 488, 491, 522, 580, 692, 732, 753, 808, 816, 818, 854, 861, 869, 903, 938, 941, 960, 989], "q = (1, 0, 1/2)": [66, 69, 73, 79, 91, 94, 107, 112, 119, 119, 129, 131, 134, 138, 146, 153, 157, 169, 180, 186, 199, 208, 230, 234, 235, 239, 244, 268, 278, 281, 299, 308, 312, 313, 325, 326, 346, 346, 355, 359, 366, 373, 379, 390, 401, 421, 435, 446, 479, 488, 536, 591, 707, 721, 752, 767, 814, 829, 857, 859, 896, 904, 931, 931, 965, 980]}, "dispersion_cm-1": {"(ζ, 0, 0)": {"ζ = 0": [0, 0, 0, 68, 79, 82, 91, 97, 97, 103, 112, 127, 131, 143, 151, 158, 167, 170, 180, 203, 208, 210, 221, 230, 247, 249, 259, 262, 273, 274, 285, 305, 311, 320, 326, 338, 353, 356, 357, 366, 370, 377, 381, 385, 397, 415, 437, 461, 482, 496, 527, 577, 708, 731, 744, 788, 831, 839, 853, 857, 905, 908, 924, 938, 961, 974], "ζ = 1/2*": [44, 50, 59, 78, 84, 88, 100, 101, 110, 114, 117, 127, 129, 134, 144, 155, 159, 169, 190, 197, 203, 208, 215, 225, 243, 248, 251, 265, 266, 276, 297, 312, 318, 321, 327, 328, 344, 354, 360, 362, 365, 375, 386, 397, 406, 412, 422, 459, 486, 496, 522, 580, 702, 734, 741, 788, 824, 826, 864, 873, 891, 900, 928, 935, 965, 972], "ζ = 1": [52, 67, 76, 83, 91, 97, 105, 107, 113, 114, 119, 127, 128, 139, 150, 160, 163, 163, 189, 193, 206, 211, 216, 235, 235, 237, 246, 260, 273, 288, 303, 309, 314, 316, 320, 325, 343, 343, 360, 366, 366, 376, 383, 397, 398, 419, 424, 447, 483, 490, 536, 591, 692, 733, 751, 775, 801, 823, 858, 866, 894, 903, 923, 944, 960, 981]}, "(0, ζ, 0)": {"ζ = 0": [0, 0, 0, 68, 79, 81, 91, 96, 97, 98, 110, 127, 131, 142, 145, 158, 164, 173, 183, 204, 208, 216, 221, 230, 246, 249, 258, 263, 274, 276, 284, 305, 309, 321, 322, 340, 352, 356, 358, 364, 370, 377, 385, 389, 400, 414, 437, 461, 482, 505, 527, 578, 676, 719, 737, 764, 803, 837, 845, 869, 877, 907, 930, 947, 974, 999], "ζ = 1/2*": [28, 59, 67, 77, 81, 91, 96, 107, 113, 125, 126, 136, 136, 141, 145, 150, 158, 169, 170, 179, 215, 222, 230, 232, 240, 246, 251, 260, 273, 284, 296, 300, 311, 312, 321, 332, 335, 350, 358, 361, 370, 374, 383, 390, 395, 422, 446, 446, 489, 494, 532, 585, 684, 732, 745, 769, 800, 822, 851, 864, 896, 898, 933, 944, 965, 991], "ζ = 1": [52, 67, 76, 83, 91, 97, 105, 107, 113, 114, 119, 127, 128, 139, 150, 160, 163, 163, 189, 193, 206, 211, 216, 235, 235, 237, 246, 260, 273, 288, 303, 309, 314, 316, 320, 325, 343, 343, 360, 366, 366, 376, 383, 397, 398, 419, 424, 447, 483, 490, 536, 591, 692, 733, 751, 775, 801, 823, 858, 866, 894, 903, 923, 944, 960, 981]}, "(0, 0, ζ)": {"ζ = 0": [0, 0, 0, 68, 79, 81, 91, 97, 97, 99, 110, 128, 131, 142, 148, 158, 166, 167, 180, 203, 208, 213, 221, 230, 249, 249, 260, 262, 273, 275, 296, 306, 310, 320, 327, 338, 354, 357, 362, 364, 370, 377, 381, 386, 397, 415, 437, 461, 482, 496, 527, 577, 678, 722, 731, 788, 835, 839, 854, 857, 895, 913, 924, 938, 968, 979], "ζ = 1/4*": [23, 32, 52, 67, 73, 78, 89, 98, 100, 102, 109, 127, 131, 143, 146, 153, 161, 171, 181, 191, 207, 218, 226, 233, 246, 252, 256, 260, 273, 290, 296, 300, 310, 315, 329, 333, 354, 356, 359, 362, 372, 373, 379, 393, 395, 418, 435, 462, 481, 496, 527, 577, 680, 707, 750, 785, 834, 836, 855, 859, 893, 912, 925, 938, 968, 978], "ζ = 1/2": [45, 47, 59, 60, 75, 78, 91, 96, 102, 113, 116, 126, 128, 131, 147, 153, 157, 162, 181, 188, 213, 215, 233, 237, 243, 249, 254, 263, 282, 283, 301, 302, 311, 312, 320, 335, 350, 354, 361, 363, 369, 373, 381, 393, 394, 422, 434, 463, 480, 496, 527, 577, 684, 698, 768, 777, 830, 835, 856, 860, 892, 911, 926, 938, 968, 976]}}, "density_of_states": {"bin_width_cm-1": 50, "percent_of_modes": [1, 10, 12, 8, 9, 7, 10, 10, 4, 4, 2, 2, 0, 1, 2, 3, 3, 4, 4, 3]}, "mean_frequency_cm-1": 384, "mean_frequency_by_element_cm-1": {"Cu": 196, "Zn": 176, "V": 410, "O": 433}, "debye_temperature_of_the_mean_frequency_K": 736, "widest_gap_cm-1": 85, "branch_groups": [{"branches": 48, "range_cm-1": [0, 465], "kinetic_energy_percent": {"O": 59, "V": 16, "Zn": 12, "Cu": 12}}, {"branches": 2, "range_cm-1": [479, 505], "kinetic_energy_percent": {"O": 89}}, {"branches": 1, "range_cm-1": [520, 536], "kinetic_energy_percent": {"V": 53, "O": 45}}, {"branches": 1, "range_cm-1": [577, 591], "kinetic_energy_percent": {"O": 57, "V": 43}}, {"branches": 14, "range_cm-1": [676, 999], "kinetic_energy_percent": {"O": 77, "V": 23}}], "zero_point_energy_meV_per_atom": 71.4, "vibrational_free_energy_meV_per_atom": {"50 K": 71, "100 K": 69, "200 K": 59, "298 K": 41, "600 K": -48, "1000 K": -221}, "vibrational_entropy_J_per_K_mol_atoms": {"50 K": 1.8, "100 K": 5.8, "200 K": 14.0, "298 K": 20.7, "600 K": 35.2, "1000 K": 47.2}, "isochoric_heat_capacity_J_per_K_mol_atoms": {"50 K": 3.6, "100 K": 8.5, "200 K": 15.0, "298 K": 18.5, "600 K": 22.7, "1000 K": 24.0}, "isochoric_specific_heat_at_298_K_J_per_g_K": 0.593, "mean_on_site_force_constant_N_per_m": {"Cu": 192, "Zn": 153, "V": 755, "O": 249}, "rms_displacement_along_one_axis_at_298_K_Å": null, "rms_displacement_along_one_axis_at_0_K_Å": null, "rms_displacement_by_axis_at_298_K_Å": null}, "ground_state": {"method": "r²SCAN", "program": "dft", "energy_above_hull_meV_per_atom": 3, "magnetic_order": "ferromagnetic"}, "notes_on_the_results": {"notes": ["No mode is imaginary at the wavevectors that were calculated. Between them the interpolation dips to 9i cm⁻¹ in a few modes, which is probably its own error. Calculated directly at q = (0, 1/4, 0), where it gave 9i, the lowest mode is 23 cm⁻¹.", "The zone's boundary is listed only where a wave doubles the cell. The softest mode there has 31% of its kinetic energy on O, 28% on Zn, 28% on V and 14% on Cu, and moves the atoms mostly along a.", "The displacements are unsettled and may be far off, and the sums at 50 to 200 K are less sure than the rest, since they rest on the longest waves, which the interpolation makes too soft.", "The forces are those of its calculated ferromagnetic order at 0 K.", "The dispersion's lines are in the reciprocal axes of the conventional cell, and run from Γ up to the wave that doubles the primitive cell. A point with * is interpolated, which is least sure for the lowest branches, and can make a real mode imaginary. At ζ = 0 the longitudinal modes have their shift for that direction. Here the interpolation may well make the lowest modes too soft.", "The remaining notes are on the crystal's structure and ground state.", "Without a U, the gap in r²SCAN of a compound with moments on an open d shell can be several times too narrow."]}, "run_times": {"this_property": ["r²SCAN single point, 336 runs (spin-polarised): from 22 s (22 atoms, 96 k-points) to 17 min (176 atoms, 12 k-points) on 16 vCPUs, summing to 14 h.", "PBEsol+U single point, 4 runs (22 atoms, spin-polarised): from 15 s (24 k-points, light settings) to 33 s (30 k-points) on 4 vCPUs (Intel Xeon), summing to 94 s.", "PBEsol+U single point (22 atoms, 144 k-points, spin-polarised): 31 s on 16 vCPUs (Intel Xeon).", "PBEsol+U search for the lowest filling of the orbitals, 2 runs (22 atoms, 9 k-points, spin-polarised, light settings): 18 to 46 s each on 4 vCPUs (Intel Xeon).", "PBEsol+U relaxation (22 atoms, 30 k-points, spin-polarised, 7 steps): 34 s on 16 vCPUs (Intel Xeon).", "PBEsol+U single point with band energies, 3 runs (22 atoms, 144 k-points, spin-polarised): from 31 s (bands at 10 k-points) to 53 s (bands at 94 k-points) on 16 vCPUs (Intel Xeon), summing to 2.0 min.", "PBEsol+U DFPT permittivity and Born charges with their ground state (22 atoms, 48 k-points, further k-points of its own for the field's response, spin-polarised): 2.3 min on 16 vCPUs (Intel Xeon).", "phonopy, phonon spectrum and thermal properties from given force constants (22 atoms): 7 s on 4 vCPUs (AMD EPYC).", "phonopy, phonon density of states from given force constants (22 atoms): 4 s on 4 vCPUs (AMD EPYC).", "phonopy, phonon dispersion from given force constants (22 atoms): 2 s on 4 vCPUs (AMD EPYC).", "Together these used 226 vCPU-hours."]}}